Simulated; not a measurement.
{"formula": "Ca4Cu5P6", "space_group": "Cmcm", "property": "orbital make-up of the electronic states", "method": {"name": "r²SCAN, with Löwdin's projections of the states", "program": "our DFT code", "known_error": "In our tests on 61 crystals, our DFT code and VASP agreed within 0.05 eV on a centre and 1 point on a share nine times in ten, but another choice of orbitals often changes a share by 10 to 60% of itself, and typically moves a centre by 0.1 eV, or by 0.3 for an early metal's d and 0.7 for a metal's p."}, "notes": ["Our DFT code projects the states on free atoms' orbitals, made orthogonal by Löwdin's method, and our own script averages over energy, so counts and shares are approximate.", "A shell's centre is the mean energy of the middle 80% of its filled states, over all its element's atoms, and its marks are the means around their 10% and 90% points. Its count includes its share of the bonds, so a formally empty shell has one too.", "Energies are from the Fermi level, and states are counted down to −12 eV, or −17 for P 3p. A shell may have gaps between its marks, so its centre is a mean and needn't be a level. Weight in a distant band can pull a mark far out, and the centre too.", "Densities of states are of both spins, and are converged to about 5%, except beside narrow peaks and in dips. Those at the Fermi level are averaged over about 0.1 eV, so beside a steep edge they take in its tail.", "The rest of the states lies in shells that aren't named, such as most elements' outer s, or in no orbital, as between the atoms. Most metals' empty p shells aren't projected on, so their neighbours' counts and shares take in part of that weight.", "The empty d shell of Ca is projected on for the shares, and not for the counts.", "The d shell of Ca is wide enough to take in part of the neighbours' states, so its weight at the Fermi level can be too high."], "structure": {"cell": {"a": 3.979, "b": 17.57, "c": 15.186}, "sites": [["Ca", "8f", 0, 0.017, 0.1211], ["Ca", "8f", 0, 0.1767, 0.5688], ["Cu", "4c", 0, 0.1455, 0.25], ["Cu", "4c", 0, 0.2956, 0.25], ["Cu", "4c", 0, 0.4396, 0.25], ["Cu", "8f", 0, 0.3539, 0.615], ["P", "4c", 0, 0.5694, 0.25], ["P", "4c", 0, 0.8782, 0.25], ["P", "8f", 0, 0.2155, 0.1215], ["P", "8f", 0, 0.4373, 0.0081]], "relaxed_in": "r²SCAN", "starting_structure": "a calculated one from the Alexandria database"}, "values": {"filled_shells": {"Cu 3d": {"electrons_per_atom": 9.7, "centre_eV": -3.1, "lower_mark_eV": -4.4, "upper_mark_eV": -1.7}, "P 3p": {"electrons_per_atom": 4.4, "centre_eV": -3.08, "lower_mark_eV": -5.4, "upper_mark_eV": -0.6}}, "states_at_the_fermi_level_per_eV_per_atom": 0.39, "mean_states_per_eV_per_atom_in_ranges_from_the_fermi_level": {"−1.5 to 0 eV": 0.54, "−0.3 to 0 eV": 0.46, "0 to 0.3 eV": 0.32, "0 to 1.5 eV": 0.14}, "shares_at_the_fermi_level_percent": {"P 3p": 56, "Cu 3d": 25, "Ca 3d": 13, "the rest": 7}, "states_at_the_fermi_level_per_eV_per_atom_of_its_element": {"Ca 3d": 0.19, "Cu 3d": 0.29, "P 3p": 0.54}}, "ground_state": {"method": "r²SCAN", "program": "our DFT code", "energy_above_hull_meV_per_atom": 50, "magnetic_order": "none"}, "notes_on_the_results": {"notes": ["Within 1.5 eV of the Fermi level the density of states, per eV and atom and averaged over about 0.1 eV, is highest (0.73) at −0.85 eV. Unaveraged, it is under 0.002, as in a gap or a very light band, from about +0.98 to +1.28 eV."]}, "run_times": {"this_property": ["Our DFT code, r²SCAN single point with density of states, 2 runs (30 atoms, 243 k-points, 1,445-point k-mesh for the density of states): 4.8 to 6.2 min each on 16 vCPUs (Intel Xeon).", "Of these, the runs added for the analysis of the shells (methods run: r²SCAN) used 77 vCPU-minutes.", "Of these, the runs added for the analysis of the Fermi level (methods run: r²SCAN) used 99 vCPU-minutes.", "A calculation may also rest on runs that weren't added for it."]}}